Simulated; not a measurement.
{"formula": "TeSe2", "space_group": "P1", "property": "relaxed structure and formation energy", "method": {"name": "r²SCAN+rVV10", "program": "dft", "known_error": "On layered crystals in our tests, it missed measured formation enthalpies by 0.08 eV per atom and volumes by 1.9% on average. Its competing phases and elements may have used any of our builds. Put on one zero, their energies agreed within 0.13 meV per atom in nine of ten, but about one magnetic run in fifty ended in another state."}, "notes": ["The values with spin–orbit coupling rest on a further run, with no atom moved. All the others leave it out.", "The hull is built from a list of measured and predicted phases of these elements, in the same method. Most of those were relaxed by a learned potential and then loosely by DFT, which in a few left the potential's cell as it was.", "A label such as Te1 counts that element's sites, in the structure's order.", "The formation energy is relative to trigonal Te and trigonal Se.", "Without spin–orbit coupling, a narrow gap in r²SCAN+rVV10 of a compound of Sb, Te, Hg or Tl can be too wide as well as too narrow."], "caution": "Some of these results are doubtful; see the notes after them.", "values": {"formation_energy_eV_per_atom": 0.022, "energy_above_hull_meV_per_atom": 36, "cohesive_energy_eV_per_atom": 2.61, "band_gap_eV": 1.09, "gap_is_direct": false, "least_direct_gap_eV": 1.29, "density_g_per_cm3": 5.18, "volume_Å3_per_atom": 30.54, "magnetic_order": "none", "formation_energy_with_spin_orbit_eV_per_atom": 0.023, "band_gap_with_spin_orbit_eV": 1.03, "least_direct_gap_with_spin_orbit_eV": 1.19, "dimensions_of_bonding": 2, "is_polar": true, "nearest_neighbours_Å": {"Se–Se": 2.38, "Te–Se": 2.56}, "neighbours": {"Te1": "2 Se at 2.79 and 2.95 Å and 2 Te at 2.90 and 3.00 Å", "Te2": "1 Se at 2.56 Å and 2 Te at 2.90 and 3.00 Å", "Se1": "2 Se at 2.38 and 2.40 Å (103° apart)", "Se2": "2 Se at 2.38 Å (103° apart)", "Se3": "3 Te (1 at 2.56, 1 at 2.79 and 1 at 2.95 Å)", "Se4": "2 Se at 2.38 and 2.40 Å (105° apart)"}, "lowest_mixture_of_other_formulas": [{"formula": "TeSe", "space_group": "P1", "share_of_atoms": 0.667, "formation_energy_eV_per_atom": -0.015, "structure_is_from": "the Materials Project"}, {"formula": "Se", "share_of_atoms": 0.333}], "energy_above_that_mixture_meV_per_atom": 32}, "structure": {"cell": {"a": 4.127, "b": 5.025, "c": 8.84, "alpha": 91.58, "beta": 91.3, "gamma": 90.01}, "sites": [["Te", "1a", 0, 0, 0], ["Te", "1a", 0.487, 0.6431, 0.12], ["Se", "1a", 0.4693, 0.1086, 0.4154], ["Se", "1a", 0.4838, 0.7891, 0.6095], ["Se", "1a", 0.4673, 0.3348, 0.8845], ["Se", "1a", 0.8313, 0.4504, 0.5115]], "relaxed_in": "r²SCAN+rVV10", "before_relaxation": {"source": "a calculated one from the Alexandria database", "space_group": "P1", "cell": {"a": 4.178, "b": 5.119, "c": 9.388, "alpha": 91.51, "beta": 92.9, "gamma": 90.27}, "sites": [["Te", "1a", 0, 0, 0], ["Te", "1a", 0.4989, 0.6447, 0.1126], ["Se", "1a", 0.4099, 0.0257, 0.4138], ["Se", "1a", 0.4421, 0.7042, 0.5983], ["Se", "1a", 0.4727, 0.3294, 0.8912], ["Se", "1a", 0.7763, 0.3669, 0.5057]]}}, "notes_on_the_results": {"notes": ["DFT reaches this structure both by itself and after a learned potential has taken the relaxation's first steps. No distortion of lower symmetry was looked for, except any that an order of spins or orbitals brings, so the crystal may be unstable against one.", "The crystal's relaxation moved far from the starting structure.", "The strongest bonds, judged by their lengths, form layers and chains, and the shortest contact between those is Se–Se at 3.26 Å. That joins two of one kind of part, and not parts of different kinds.", "The crystal lies 36 meV per atom above another structure of this formula, one from the Materials Project in space group C2, whose strongest bonds, judged by their lengths, form chains. That structure has a formation energy of −0.014 eV per atom and 28.5 Å³ per atom, and is listed with 3 atoms in its primitive cell. On its own mesh of k-points, that structure's gap is 1.0 eV in r²SCAN+rVV10.", "No moments survive from a start with parallel spins.", "The band gap is indirect, from a point near k = (−0.14, 0.23, 0.48) to a point near k = (0.27, −0.5, 0.47). The least direct gap lies at a point near k = (0.26, −0.45, 0.32). Here k is in the reciprocal axes of the conventional cell."]}, "run_times": {"relaxation_and_ground_state": ["The learned potential PET-MAD, first guess at the structure, which DFT may not use (6 atoms): 12 s on 4 vCPUs (Intel Xeon).", "r²SCAN+rVV10 single point, 3 runs (6 atoms): from 9 s (32 k-points) to 22 s (48 k-points, spin-polarised) on 4 vCPUs (AMD EPYC), summing to 49 s.", "r²SCAN+rVV10 relaxation, 2 runs (6 atoms): 16 s (48 k-points, 12 steps) and 36 s (210 k-points, 9 steps) on 16 vCPUs (AMD EPYC).", "r²SCAN+rVV10 relaxation, 2 runs (6 atoms, 32 k-points): 22 s (7 steps) and 24 s (8 steps) on 4 vCPUs (AMD EPYC).", "r²SCAN+rVV10 single point with band energies, 2 runs (6 atoms, 48 k-points): 10 s (bands at 188 k-points) and 11 s (bands at 123 k-points) on 16 vCPUs (AMD EPYC).", "r²SCAN+rVV10 single point with band energies, 2 runs (6 atoms, 48 k-points): 12 s (bands at 15 k-points) and 18 s (bands at 45 k-points) on 4 vCPUs (AMD EPYC).", "r²SCAN+rVV10+SOC single point with band energies (6 atoms, 32 k-points, bands at 16 k-points): 11 s on 16 vCPUs (AMD EPYC).", "Together these used 32 vCPU-minutes."]}}